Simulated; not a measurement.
{"formula": "Cu2NiS3", "space_group": "Cc", "property": "magnetic moments under pressure", "method": {"name": "r²SCAN, from cells of slightly less and more volume with the shape and atoms relaxed, at 0 K", "program": "dft", "known_error": "In our tests of r²SCAN on three strongly magnetic metals, the net moment's fall with pressure was within 12% of the measured one in two of them, but three times too small in YFe₂, and in 29 crystals whose d ln m/d ln V was 1 or more, another meta-GGA found no magnetic order in half, and typically differed by a factor of two in the rest."}, "notes": ["The remaining notes are on the crystal's structure and ground state.", "Without a U, r²SCAN can turn an insulating sulfide or selenide with moments into a metal, as r²SCAN did GaV₄S₈ in our tests, though most such metals had no gap in HSE06 either.", "r²SCAN can give a metal moments that are too large, or that the real one lacks, and can choose the wrong order."], "caution": "The crystal's structure or ground state is in some doubt; see the notes after the results.", "values": {"log_moment_slope_with_log_volume": 2.92, "hydrostatic_bulk_modulus_GPa": 89.6}, "structure": {"cell": {"a": 6.277, "b": 10.928, "c": 6.276, "beta": 109.17}, "sites": [["Cu", "4a", 0, 0.0838, 0], ["Cu", "4a", 0.0014, 0.2503, 0.501], ["Ni", "4a", -0.0001, 0.4163, 0.004], ["S", "4a", 0.1203, 0.4219, 0.3719], ["S", "4a", 0.1226, 0.2548, 0.88], ["S", "4a", 0.1331, 0.0838, 0.3788]], "relaxed_in": "r²SCAN", "starting_structure": "a calculated one from the Alexandria database"}, "ground_state": {"method": "r²SCAN", "program": "dft", "energy_above_hull_meV_per_atom": 22, "magnetic_order": "antiferromagnetic"}, "notes_on_the_results": {"notes": ["With 2% less and more volume (steps of 0.02 in ln V), and the shape and atoms relaxed, in the same magnetic order, the pressure changes by +1.87 and −1.71 GPa, which is a bulk modulus of 89.6 GPa. Each 1% of volume changes a by 0.33%, b by 0.34% and c by 0.32%, and the angles too.", "The integral of the spin density's size, which is 0.23 μB per atom, changes by −6.14% when squeezed and by +5.56% when stretched, so d ln m/d ln V is 2.92.", "The remaining notes are on the crystal's structure and ground state.", "In its magnetic order, a distortion shifts atoms by up to 0.01 Å, which is averaged out in the structure that is given."]}, "run_times": {"this_property": ["r²SCAN relaxation in a fixed cell, 11 runs (24 atoms, 256 k-points, spin-polarised): from 4.0 min (2 steps) to 19 min (4 steps) on 16 vCPUs, summing to 2.0 h."]}}